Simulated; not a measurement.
{"material": "amorphous Ti₅₇Ga₃₇Ta₆ oxide", "family": "optical oxide films and glasses", "design": {"base": "Ti", "second": "Ga", "second_percent": 37, "third": "Ta", "third_percent": 6, "fourth": null, "fourth_percent": 0}, "nominal_atomic_percent": {"Ga": 13.01, "O": 64.85, "Ta": 2.11, "Ti": 20.04}, "method": "One cell of this glass, which learned potentials quenched from the melt and DFT then relaxed. One cell's values scatter about the glass's. Springs kept the hot anions from pairing. So fast a quench leaves more disorder than a real glass has, and the composition may really crystallise or unmix. VASP then calculated the cells in r²SCAN+rVV10 at one k-point, without spin. A cell counts as relaxed if no force is over 0.15 eV/Å. A learned potential proposes how the ions follow a strain or a field, and directions in which it slides are pinned. That can leave one cell's modulus a fifth too high. The moduli are Voigt's averages, an upper bound. Neighbours are counted within 1.32 times the cation's usual distance to its three nearest anions, and their means are over the cations. The mean bond length averages each kind of bond's median. The formation energy is from the elements' crystals and molecules, whose runs had their own cutoff and k-meshes, with no correction. The electrons' responses are plain r²SCAN's. The spectrum is of independent electrons on a finer mesh, with the empty bands raised by HSE06's shift. Tauc's line is fitted where α is 30,000 to 200,000 per cm, and no gap is given where it ends well below the cells' lowest transitions. The index is at 633 nm, from ε∞ in a finite field, with that spectrum's dispersion.", "check_against_measurements": {"summary": "Against measurements on dense films and bulk glasses of oxides and oxynitrides, this method's mean error, and its root-mean-square error in a change, were: density 1% low and 5% (45 cases); Young's modulus 18% low and 21% (29 cases); index 1% high and 3% (34 cases); dielectric constant κ 3% low and 37% (76 cases); Tauc gap 13% low and 23% (31 cases, and 1 with no value). Over amorphous materials of all sorts, they were 1% high and 2% for 50 bond lengths, and 1% high and 13% for 53 coordination numbers. No formation energy or thermal conductivity was compared.", "properties": {"density": {"bar": "met", "least_change_taken_as_resolved": "12%"}, "Young's modulus": {"bar": "missed, with an error in a change of 21% (23% among films), against a bar of 11% and 64% for predicting no change", "least_change_taken_as_resolved": "26%"}, "refractive index": {"bar": "missed, with an error in a change of 4.1% among films, against a bar of 3.5% and 19% for predicting no change", "least_change_taken_as_resolved": "7%"}, "dielectric constant κ": {"bar": "missed, with an error in a change of 37% (45% among films), against a bar of 15% and 90% for predicting no change", "least_change_taken_as_resolved": "57%"}, "Tauc gap": {"bar": "missed, with an error in a change of 23%, against a bar of 9% and 39% for predicting no change", "least_change_taken_as_resolved": "26%"}, "mean bond length": {"bar": "missed, with an error in a change of 2.7% among films, against a bar of 2% and 22% for predicting no change", "least_change_taken_as_resolved": "4%"}, "mean coordination number": {"bar": "missed, with an error in a change of 13% (15% among films), against a bar of 10% and 69% for predicting no change", "least_change_taken_as_resolved": "17%"}}}, "atoms_in_the_cell": {"Ga": 13, "O": 67, "Ta": 3, "Ti": 20}, "density_g_per_cm3": 4.853, "youngs_modulus_gpa": 121.665, "mean_coordination": 5.333, "mean_bond_length_angstrom": 1.937, "formation_energy_ev_per_atom": -2.826, "bulk_modulus_gpa": 117.238, "shear_modulus_gpa": 45.841, "failures": [], "structure_from_the_learned_potential": {"cubic_cell_side_angstrom": 10.615, "positions_angstrom": {"Ga": [[9.17, 6.4, 9.846], [2.314, 2.582, 9.737], [5.204, 2.681, 5.804], [1.167, 10.518, 5.564], [6.181, 1.06, 8.805], [9.319, 5.481, 4.352], [6.424, 0.151, 5.544], [2.334, 2.467, 3.848], [6.316, 5.135, 2.449], [5.666, 8.214, 6.952], [0.267, 1.482, 1.267], [9.665, 1.693, 7.617], [6.658, 5.313, 5.861]], "O": [[9.2, 8.572, 3.031], [7.231, 9.512, 6.88], [1.179, 1.674, 5.057], [9.421, 3.827, 3.512], [8.852, 7.773, 0.43], [5.822, 0.979, 1.661], [9.938, 10.23, 5.419], [1.557, 6.513, 6.61], [0.76, 1.0, 7.367], [6.123, 7.06, 8.438], [2.121, 6.78, 9.102], [4.901, 4.577, 5.802], [6.371, 1.844, 4.6], [5.851, 1.32, 7.028], [5.179, 8.89, 0.288], [7.859, 5.024, 9.876], [3.509, 6.737, 1.196], [2.675, 4.341, 7.028], [8.191, 6.392, 3.1], [5.719, 6.844, 3.27], [8.421, 10.359, 1.036], [2.457, 4.357, 4.244], [1.849, 4.953, 1.432], [1.789, 9.412, 4.076], [4.534, 4.542, 2.509], [3.416, 2.715, 0.538], [0.351, 3.628, 7.078], [0.136, 5.946, 3.251], [10.544, 9.635, 10.345], [7.609, 9.882, 4.334], [4.31, 5.118, 9.622], [6.909, 4.412, 4.208], [9.984, 5.593, 0.83], [6.821, 2.404, 9.859], [3.336, 1.23, 2.962], [0.958, 1.344, 10.137], [9.319, 10.565, 8.334], [6.539, 7.132, 5.61], [8.494, 2.6, 6.587], [6.114, 6.206, 0.747], [6.609, 8.795, 2.272], [6.804, 4.609, 7.651], [0.356, 0.03, 2.383], [2.604, 9.501, 6.237], [3.787, 8.85, 2.787], [4.309, 8.86, 8.166], [3.085, 6.767, 4.158], [2.938, 1.996, 8.151], [3.904, 7.21, 6.443], [8.674, 5.232, 6.006], [9.957, 5.597, 8.392], [4.605, 0.714, 9.755], [1.001, 8.029, 1.688], [2.216, 9.405, 9.082], [9.255, 2.924, 9.007], [3.481, 2.217, 5.524], [8.718, 1.354, 3.249], [1.12, 2.734, 2.377], [5.141, 9.343, 5.276], [9.685, 2.877, 1.0], [1.64, 4.301, 9.533], [7.007, 10.196, 9.641], [8.762, 7.972, 8.558], [2.904, 10.338, 0.803], [7.246, 3.596, 1.777], [0.462, 8.838, 7.475], [8.946, 7.739, 5.471]], "Ta": [[2.405, 8.08, 7.544], [7.335, 7.953, 3.917], [9.107, 8.869, 6.904]], "Ti": [[0.078, 4.288, 2.048], [3.218, 5.498, 5.715], [10.0, 7.224, 1.981], [8.773, 9.436, 10.019], [7.726, 2.877, 3.441], [0.686, 10.393, 8.934], [3.517, 8.596, 4.575], [6.623, 10.181, 0.986], [2.035, 2.519, 6.713], [2.771, 5.645, 10.383], [8.17, 3.295, 10.539], [1.954, 9.463, 2.221], [4.004, 1.253, 1.332], [5.156, 7.55, 1.605], [9.37, 10.364, 3.606], [3.958, 9.704, 9.796], [6.061, 5.611, 9.327], [8.656, 4.168, 7.559], [3.06, 5.443, 2.75], [1.058, 5.109, 7.886]]}}, "structure_relaxed_by_dft": {"cubic_cell_side_angstrom": 10.598, "positions_angstrom": {"Ga": [[9.148, 6.403, 9.808], [2.343, 2.563, 9.733], [5.204, 2.694, 5.784], [1.189, 10.509, 5.544], [6.176, 1.091, 8.788], [9.334, 5.578, 4.409], [6.423, 0.158, 5.538], [2.326, 2.465, 3.838], [6.299, 5.139, 2.443], [5.673, 8.194, 6.948], [0.246, 1.492, 1.264], [9.748, 1.746, 7.591], [6.619, 5.302, 5.852]], "O": [[9.181, 8.58, 3.014], [7.246, 9.477, 6.859], [1.151, 1.69, 5.049], [9.402, 3.893, 3.543], [8.804, 7.777, 0.427], [5.82, 0.98, 1.697], [9.94, 10.183, 5.414], [1.544, 6.462, 6.579], [0.827, 0.927, 7.343], [6.113, 7.037, 8.447], [2.092, 6.733, 9.063], [4.852, 4.583, 5.773], [6.39, 1.853, 4.589], [5.806, 1.306, 7.01], [5.19, 8.884, 0.269], [7.837, 5.018, 9.843], [3.503, 6.722, 1.179], [2.646, 4.304, 7.002], [8.177, 6.392, 3.084], [5.712, 6.85, 3.26], [8.419, 10.402, 1.02], [2.416, 4.366, 4.234], [1.826, 4.961, 1.432], [1.808, 9.413, 4.042], [4.512, 4.529, 2.514], [3.419, 2.715, 0.576], [0.364, 3.494, 7.144], [0.154, 5.99, 3.25], [10.527, 9.608, 10.341], [7.619, 9.881, 4.327], [4.276, 5.089, 9.619], [6.868, 4.414, 4.2], [9.954, 5.604, 0.835], [6.742, 2.468, 9.854], [3.271, 1.165, 2.95], [0.961, 1.339, 10.11], [9.352, 10.538, 8.304], [6.542, 7.126, 5.597], [8.449, 2.568, 6.609], [6.086, 6.194, 0.743], [6.597, 8.801, 2.263], [6.725, 4.564, 7.643], [0.349, 0.027, 2.364], [2.608, 9.458, 6.205], [3.782, 8.83, 2.743], [4.315, 8.866, 8.134], [3.088, 6.766, 4.15], [2.991, 1.981, 8.148], [3.902, 7.181, 6.456], [8.629, 5.188, 6.03], [9.929, 5.525, 8.37], [4.616, 0.718, 9.772], [1.005, 8.022, 1.651], [2.219, 9.353, 9.069], [9.204, 2.895, 9.023], [3.487, 2.193, 5.48], [8.749, 1.392, 3.247], [1.096, 2.746, 2.388], [5.144, 9.323, 5.237], [9.668, 2.904, 1.009], [1.63, 4.267, 9.531], [7.018, 10.199, 9.601], [8.784, 7.952, 8.537], [2.9, 10.323, 0.774], [7.253, 3.602, 1.786], [0.477, 8.77, 7.456], [8.984, 7.667, 5.432]], "Ta": [[2.396, 8.044, 7.526], [7.32, 7.95, 3.897], [9.125, 8.84, 6.861]], "Ti": [[0.056, 4.298, 2.072], [3.17, 5.506, 5.699], [9.976, 7.237, 1.964], [8.757, 9.432, 9.981], [7.738, 2.9, 3.459], [0.697, 10.361, 8.94], [3.517, 8.594, 4.546], [6.626, 10.19, 0.982], [2.072, 2.478, 6.711], [2.738, 5.632, 10.382], [8.133, 3.304, 10.542], [1.946, 9.464, 2.186], [3.998, 1.233, 1.338], [5.129, 7.571, 1.601], [9.36, 10.368, 3.604], [3.961, 9.688, 9.762], [6.022, 5.587, 9.343], [8.562, 4.136, 7.583], [3.047, 5.44, 2.747], [1.06, 5.056, 7.887]]}}, "run_times": ["melt and quench on the learned potential PET-MAD-S 1.6 (with VASP's single points, to correct its pressure), 6 runs (97 to 103 atoms): 3,439 to 9,560 s each on 4 vCPUs (AMD EPYC, Intel Xeon).", "r²SCAN+rVV10 relaxation in VASP, 6 runs (97 to 103 atoms): 1,002 to 18,035 s each on 16 vCPUs (AMD EPYC, Intel Xeon).", "r²SCAN response to a field in VASP, 4 runs (97 to 102 atoms): 1,404 to 2,328 s each on 16 vCPUs (AMD EPYC, Intel Xeon).", "r²SCAN+rVV10 force constants in VASP, 4 runs (97 to 102 atoms): 1,462 to 3,755 s each on 16 vCPUs (AMD EPYC, Intel Xeon).", "r²SCAN+rVV10 elastic constants in VASP, 6 runs (97 to 103 atoms): 2,447 to 6,187 s each on 16 vCPUs (AMD EPYC, Intel Xeon).", "HSE06 levels in VASP, 4 runs (97 to 102 atoms): 280 to 345 s each on 16 vCPUs (AMD EPYC).", "r²SCAN optical spectrum in VASP, 4 runs (97 to 102 atoms): 770 to 985 s each on 16 vCPUs (AMD EPYC)."]}